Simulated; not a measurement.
{"formula": "Ag12ZnSn3", "space_group": "P4/mmm", "property": "electric field gradients and quadrupole couplings", "method": {"name": "r²SCAN", "program": "dft", "known_error": "In our tests on 74 crystals, 83 quadrupole couplings of various elements lay typically 10% from the measured ones, and within 25% four times in five, though small ones can be far off."}, "notes": ["The gradients are for atoms at rest. Vzz is the tensor's principal value of largest size. A coupling is the size of eQVzz/h, for the isotope's tabulated quadrupole moment Q (Stone, IAEA, INDC(NDS)-0833, 2021). A site's number counts its element's sites in the structure's order.", "Spin–orbit coupling is left out, which can move the gradients at and beside Sn. In our tests it moved some heavy elements' by next to nothing, and Bi's in Bi₂Se₃ by over half.", "The remaining notes are on the crystal's structure and ground state.", "r²SCAN puts grey tin, the reference for Sn, about 0.1 eV per atom too far below white tin, the metal (against the real difference in Mehl et al., arXiv:2010.07168). So a metal's formation energy can be about 0.1 eV too high for each Sn atom, as our fit to measured intermetallics also finds, with a wide scatter. That changes its energy above the hull only where elemental Sn is a competing phase."], "caution": "Some of these results are doubtful; see the notes after them.", "values": {"sites": {"Ag1": {"Vzz_1e21_V_per_m2": -1.7, "asymmetry": 0.0}, "Ag2": {"Vzz_1e21_V_per_m2": -1.77, "asymmetry": 0.0}, "Ag3": {"Vzz_1e21_V_per_m2": -1.84, "asymmetry": 0.0}, "Ag4": {"Vzz_1e21_V_per_m2": -3.26, "asymmetry": 0.13}, "Ag5": {"Vzz_1e21_V_per_m2": -2.16, "asymmetry": 0.11}, "Zn": {"Vzz_1e21_V_per_m2": 1.25, "asymmetry": 0.0, "Vzz_axis": "along c", "isotope": "67Zn", "quadrupole_coupling_size_MHz": 3.69, "highest_NQR_line_MHz": 1.11}, "Sn1": {"Vzz_1e21_V_per_m2": null}, "Sn2": {"Vzz_1e21_V_per_m2": null}}}, "structure": {"cell": {"a": 4.227, "c": 16.352}, "sites": [["Ag", "1a", 0, 0, 0], ["Ag", "1b", 0, 0, 0.5], ["Ag", "2g", 0, 0, 0.2421], ["Ag", "4i", 0, 0.5, 0.1145], ["Ag", "4i", 0, 0.5, 0.3707], ["Zn", "1c", 0.5, 0.5, 0], ["Sn", "1d", 0.5, 0.5, 0.5], ["Sn", "2h", 0.5, 0.5, 0.243]], "relaxed_in": "r²SCAN", "starting_structure": "a calculated one from the Alexandria database"}, "ground_state": {"method": "r²SCAN", "program": "dft", "energy_above_hull_meV_per_atom": 42, "magnetic_order": "none"}, "notes_on_the_results": {"notes": ["In 10²¹ V/m², Vzz comes out as +0.68 (asymmetry 0.00) at Sn1 and +0.78 (asymmetry 0.00) at Sn2. That isn't given as a value, since it changes much with the k-points.", "At Zn, a coarser mesh of k-points changes the gradient by 8%.", "At Ag1, Ag2, Ag3, Ag4 and Ag5, a coarser mesh of k-points may change the gradient by up to a quarter, or by 0.04 × 10²¹ V/m² where it is small."]}, "run_times": {"this_property": ["r²SCAN single point with electric field gradients (16 atoms, 676 k-points): 53 s on 16 vCPUs (Intel Xeon).", "r²SCAN single point with electric field gradients (16 atoms, 288 k-points): 64 s on 4 vCPUs (Intel Xeon).", "Together these used 18 vCPU-minutes."]}}